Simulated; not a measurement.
{"formula": "Ge3(PO4)F3", "space_group": "R3", "property": "spin–orbit splittings at the band edges", "method": {"name": "r²SCAN with spin–orbit coupling", "program": "dft", "known_error": "In our tests on 11 semiconductors with no atom heavier than tellurium, r²SCAN's split-off energies were typically 5% under the measured ones (in Carrier and Wei, arXiv:cond-mat/0403409), while its gaps are usually too narrow, and its spin splittings have had only one test against measurement (Sakano et al., arXiv:1205.3005)."}, "notes": ["The bands, and so the gap, were made self-consistent with spin–orbit coupling, with no atom moved.", "Coordinates of k are in the reciprocal axes of the conventional cell.", "The remaining notes are on the crystal's structure and ground state.", "The gap in r²SCAN is typically 20 to 30% too narrow, by our tests."], "caution": "The crystal's structure or ground state is in some doubt; see the notes after the results.", "structure": {"cell": {"a": 11.607, "c": 4.557}, "sites": [["Ge", "9b", 0.1005, 0.5391, 0], ["P", "3a", 0, 0, 0.8659], ["O", "3a", 0, 0, 0.529], ["O", "9b", 0.0938, 0.9507, 0.9725], ["F", "9b", 0.1299, 0.3965, 0.0701]], "relaxed_in": "r²SCAN", "starting_structure": "a calculated one from the Open Quantum Materials Database"}, "values": {"r²SCAN_gap_without_the_coupling_eV": 4.83, "r²SCAN_gap_with_the_coupling_eV": 4.82, "valence_top_at": "near k = (0, 0.04, 0.08)", "conduction_bottom_at": "zone-boundary point k = (0.5, 0.5, 0)", "valence_spin_splitting_meV": 4, "conduction_spin_splitting_meV": 0, "conduction_spin_splitting_coefficient_α_eV_Å": 0.1}, "ground_state": {"method": "r²SCAN", "program": "dft", "energy_above_hull_meV_per_atom": 24, "magnetic_order": "none"}, "notes_on_the_results": {"notes": ["Without the coupling, neither edge is a threefold level that lies clear of the other bands, so no split-off energy is given.", "Spins at the valence edge: the band's two branches lie 3.7 meV apart. The edge lies 0.118 Å⁻¹ from Γ, where time reversal makes them meet, and 26 meV higher than the band there. That is more than the splitting, so the edge has been moved by something else, and no linear coefficient describes it.", "Spins at the conduction edge: the band's two branches lie within 1 meV of each other. Near the zone-boundary point k = (0.5, 0.5, 0) they part by 2αk, with a linear coefficient α of 0.10 eV Å roughly along [3 −1 1], under 0.05 roughly along [0 0 1], and next to nothing at right angles to both. The spins mix Rashba's pattern with a radial one. Their component along any one axis makes up at most 87% of their squared length, with each direction of k weighted by its splitting squared. The points that are equivalent to it, or nearly, have other axes, and over them all the share is 45%. Rashba's pattern makes up 55% of the spins' squared length, with the same weights.", "The remaining notes are on the crystal's structure and ground state.", "The crystal's relaxation moved far from the starting structure."]}, "run_times": {"this_property": ["r²SCAN+SOC single point with band energies (11 atoms, 54 k-points, with a search for the band edges over many further k-points): 17 s on 16 vCPUs (AMD EPYC)."]}}